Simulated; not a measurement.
{"formula": "Sr4Al6O12(SO4)", "space_group": "I-43m", "property": "shifts of the vibrations at Γ with pressure", "method": {"name": "harmonic modes at Γ, from force constants by perturbation theory in r²SCAN, in cells with 2% less and more volume, with the shape and atoms relaxed", "program": "The DFT code, with our own scripts for the modes and their slopes", "known_error": "In our tests on 14 insulators without moments, half of 62 measured slopes, all under 10 cm⁻¹ per GPa, were met within 0.4, and nine in ten within 1.1."}, "notes": ["A Grüneisen parameter is −d ln ν/d ln V, and a slope is that times the frequency over the bulk modulus, both at zero pressure and 0 K.", "A line whose frequency is imaginary or zero is given no shift.", "In our tests, two codes' Grüneisen parameters differed by up to 0.15 for lines above 170 cm⁻¹, and mostly by up to 0.4 for those from 90 to 150, and none under 90 was compared. For a line near 90 cm⁻¹ that pressure softens fast, they were −5.9 and −4.4.", "Polar modes are taken at their transverse frequencies.", "A negative frequency is an imaginary one.", "The remaining notes are on the crystal's structure and ground state.", "The gap in r²SCAN is typically 20 to 30% too narrow, by our tests."], "caution": "Some of these results are doubtful; see the notes after them.", "structure": {"cell": {"a": 9.494}, "sites": [["Sr", "8c", 0.2374, 0.2374, 0.2374], ["Al", "12d", 0.25, 0.5, 0], ["S", "2a", 0, 0, 0], ["O", "8c", 0.0899, 0.0899, 0.0899], ["O", "24g", 0.1588, 0.1588, 0.4902]], "relaxed_in": "r²SCAN", "starting_structure": "a calculated one from the Open Quantum Materials Database"}, "values": {"highest_mode_slope_cm-1_per_GPa": null, "highest_mode_gruneisen_parameter": null, "least_gruneisen_parameter_of_modes_from_50_cm-1": null, "modes": [{"frequency_cm-1": -53, "symmetry": "T1", "allowed_in": "neither Raman nor infrared", "gruneisen_parameter": null, "slope_cm-1_per_GPa": null, "kinetic_energy_and_motion": "O 97%; turns SO₄ groups"}, {"frequency_cm-1": 82, "symmetry": "T2", "allowed_in": "Raman and infrared", "gruneisen_parameter": null, "slope_cm-1_per_GPa": null, "kinetic_energy_and_motion": "Sr 48%, O 30%"}, {"frequency_cm-1": 96, "symmetry": "A1", "allowed_in": "Raman", "gruneisen_parameter": null, "slope_cm-1_per_GPa": null, "kinetic_energy_and_motion": "Sr 69%, O 31%"}, {"frequency_cm-1": 122, "symmetry": "E", "allowed_in": "Raman", "gruneisen_parameter": null, "slope_cm-1_per_GPa": null, "kinetic_energy_and_motion": "Sr 100%"}, {"frequency_cm-1": 124, "symmetry": "T1", "allowed_in": "neither Raman nor infrared", "gruneisen_parameter": null, "slope_cm-1_per_GPa": null, "kinetic_energy_and_motion": "O 47%, Sr 38%"}, {"frequency_cm-1": 135, "symmetry": "T2", "allowed_in": "Raman and infrared", "gruneisen_parameter": null, "slope_cm-1_per_GPa": null, "kinetic_energy_and_motion": "O 68%, Sr 19%"}, {"frequency_cm-1": 146, "symmetry": "A1", "allowed_in": "Raman", "gruneisen_parameter": null, "slope_cm-1_per_GPa": null, "kinetic_energy_and_motion": "O 69%, Sr 31%"}, {"frequency_cm-1": 153, "symmetry": "T2", "allowed_in": "Raman and infrared", "gruneisen_parameter": null, "slope_cm-1_per_GPa": null, "kinetic_energy_and_motion": "Sr 49%, O 37%"}, {"frequency_cm-1": 157, "symmetry": "T1", "allowed_in": "neither Raman nor infrared", "gruneisen_parameter": null, "slope_cm-1_per_GPa": null, "kinetic_energy_and_motion": "Sr 50%, O 37%"}, {"frequency_cm-1": 165, "symmetry": "T2", "allowed_in": "Raman and infrared", "gruneisen_parameter": null, "slope_cm-1_per_GPa": null, "kinetic_energy_and_motion": "O 47%, Sr 37%"}, {"frequency_cm-1": 190, "symmetry": "A2", "allowed_in": "neither Raman nor infrared", "gruneisen_parameter": null, "slope_cm-1_per_GPa": null, "kinetic_energy_and_motion": "Al 77%, O 23%"}, {"frequency_cm-1": 231, "symmetry": "T1", "allowed_in": "neither Raman nor infrared", "gruneisen_parameter": null, "slope_cm-1_per_GPa": null, "kinetic_energy_and_motion": "O 79%"}, {"frequency_cm-1": 294, "symmetry": "T2", "allowed_in": "Raman and infrared", "gruneisen_parameter": null, "slope_cm-1_per_GPa": null, "kinetic_energy_and_motion": "O 99%"}, {"frequency_cm-1": 334, "symmetry": "E", "allowed_in": "Raman", "gruneisen_parameter": null, "slope_cm-1_per_GPa": null, "kinetic_energy_and_motion": "O 99%"}, {"frequency_cm-1": 373, "symmetry": "A1", "allowed_in": "Raman", "gruneisen_parameter": null, "slope_cm-1_per_GPa": null, "kinetic_energy_and_motion": "O 100%"}, {"frequency_cm-1": 378, "symmetry": "T2", "allowed_in": "Raman and infrared", "gruneisen_parameter": null, "slope_cm-1_per_GPa": null, "kinetic_energy_and_motion": "O 62%, Al 37%"}, {"frequency_cm-1": 379, "symmetry": "T2", "allowed_in": "Raman and infrared", "gruneisen_parameter": null, "slope_cm-1_per_GPa": null, "kinetic_energy_and_motion": "O 85%"}, {"frequency_cm-1": 380, "symmetry": "T1", "allowed_in": "neither Raman nor infrared", "gruneisen_parameter": null, "slope_cm-1_per_GPa": null, "kinetic_energy_and_motion": "Al 50%, O 50%"}, {"frequency_cm-1": 400, "symmetry": "E", "allowed_in": "Raman", "gruneisen_parameter": null, "slope_cm-1_per_GPa": null, "kinetic_energy_and_motion": "O 98%"}, {"frequency_cm-1": 425, "symmetry": "E", "allowed_in": "Raman", "gruneisen_parameter": null, "slope_cm-1_per_GPa": null, "kinetic_energy_and_motion": "O 98%; bends SO₄ groups"}, {"frequency_cm-1": 482, "symmetry": "E", "allowed_in": "Raman", "gruneisen_parameter": null, "slope_cm-1_per_GPa": null, "kinetic_energy_and_motion": "Al 85%"}, {"frequency_cm-1": 510, "symmetry": "T1", "allowed_in": "neither Raman nor infrared", "gruneisen_parameter": null, "slope_cm-1_per_GPa": null, "kinetic_energy_and_motion": "Al 64%, O 35%"}, {"frequency_cm-1": 603, "symmetry": "T2", "allowed_in": "Raman and infrared", "gruneisen_parameter": null, "slope_cm-1_per_GPa": null, "kinetic_energy_and_motion": "O 47%, Al 36%, S 17%; bends SO₄ groups"}, {"frequency_cm-1": 618, "symmetry": "T2", "allowed_in": "Raman and infrared", "gruneisen_parameter": null, "slope_cm-1_per_GPa": null, "kinetic_energy_and_motion": "Al 48%, O 41%"}, {"frequency_cm-1": 675, "symmetry": "T2", "allowed_in": "Raman and infrared", "gruneisen_parameter": null, "slope_cm-1_per_GPa": null, "kinetic_energy_and_motion": "Al 81%, O 19%; stretches Al–O"}, {"frequency_cm-1": 843, "symmetry": "A2", "allowed_in": "neither Raman nor infrared", "gruneisen_parameter": null, "slope_cm-1_per_GPa": null, "kinetic_energy_and_motion": "O 77%, Al 23%; stretches Al–O"}, {"frequency_cm-1": 887, "symmetry": "T2", "allowed_in": "Raman and infrared", "gruneisen_parameter": null, "slope_cm-1_per_GPa": null, "kinetic_energy_and_motion": "O 75%, Al 25%; stretches Al–O"}, {"frequency_cm-1": 922, "symmetry": "T1", "allowed_in": "neither Raman nor infrared", "gruneisen_parameter": null, "slope_cm-1_per_GPa": null, "kinetic_energy_and_motion": "O 75%, Al 25%; stretches Al–O"}, {"frequency_cm-1": 942, "symmetry": "E", "allowed_in": "Raman", "gruneisen_parameter": null, "slope_cm-1_per_GPa": null, "kinetic_energy_and_motion": "O 90%; stretches Al–O"}, {"frequency_cm-1": 970, "symmetry": "T1", "allowed_in": "neither Raman nor infrared", "gruneisen_parameter": null, "slope_cm-1_per_GPa": null, "kinetic_energy_and_motion": "O 80%, Al 20%; stretches Al–O"}, {"frequency_cm-1": 1028, "symmetry": "A1", "allowed_in": "Raman", "gruneisen_parameter": null, "slope_cm-1_per_GPa": null, "kinetic_energy_and_motion": "O 100%; stretches S–O symmetrically"}, {"frequency_cm-1": 1123, "symmetry": "T2", "allowed_in": "Raman and infrared", "gruneisen_parameter": null, "slope_cm-1_per_GPa": null, "kinetic_energy_and_motion": "O 57%, S 43%; stretches S–O antisymmetrically"}], "bulk_modulus_GPa": 91}, "ground_state": {"method": "r²SCAN", "program": "dft", "energy_above_hull_meV_per_atom": 9, "magnetic_order": "none"}, "notes_on_the_results": {"notes": ["An imaginary frequency means that in r²SCAN the crystal would distort along that vibration. Moving the atoms along the vibration at 53i cm⁻¹ would lower the space group to I-4, R3 or Cm, or further, depending on how its components are combined.", "No shift counts as a value, since the structure is unstable as calculated.", "Its harmonic spectrum, by frozen waves, has a mode of 62i cm⁻¹ at N, so the crystal may distort at 0 K, and all of this is for the undistorted structure.", "The remaining notes are on the crystal's structure and ground state.", "The crystal lies 9 meV per atom above another structure of this formula, in space group Aem2."]}, "run_times": {"this_property": ["r²SCAN relaxation in a fixed cell, 3 runs (27 atoms, 5×5×5 k-mesh, 4 steps): 15 to 22 s each on 16 vCPUs (AMD EPYC), summing to 55 s.", "r²SCAN DFPT Γ-point phonons with their ground state, 3 runs (27 atoms, 3×3×3 k-mesh): 53 to 66 s each on 16 vCPUs (Intel Xeon), summing to 3.0 min.", "Together these used 63 vCPU-minutes."]}}